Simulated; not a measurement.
{"formula": "Zn3V2TeO10", "space_group": "P2_1/c", "property": "electronic permittivity and Born charges", "method": {"name": "HSE06 perturbation theory, with the ions held, on the structure from r²SCAN", "program": "dft", "known_error": "In our tests of HSE06 on 19 crystals without moments, the electronic permittivity was typically 2% from the measured one, and at worst 35% too low."}, "notes": ["The indices and the reflectance, at normal incidence, hold well below the gap and above the vibrations, and the polarisability is by Clausius and Mossotti's relation. A single permittivity is a mean over directions, and the single index and the reflectance follow from the mean electronic permittivity. The principal indices are listed lowest first, and the birefringence is their spread.", "Tensors have x along a and y in the plane of a and b, and a Born tensor is that of the atom at its site's listed position, with a row for each direction of the field. An element's sites are numbered in the structure's order.", "The structure's stability wasn't tested in HSE06.", "The values leave out spin–orbit coupling.", "The remaining notes are on the crystal's structure and ground state.", "In our tests on thirteen oxides of pentavalent V, the gap in r²SCAN was from 13% narrower than the measured one to 30% wider, and more often wider."], "values": {"electronic_permittivity": 3.76, "refractive_index": 1.94, "principal_refractive_indices": [1.85, 1.974, 1.992], "birefringence": 0.143, "reflectance_below_the_gap": 0.102, "electronic_polarisability_Å3_per_formula_unit": 24.8, "electronic_permittivity_tensor": [[3.96, 0, 0.05], [0, 3.9, 0], [0.05, 0, 3.43]], "born_charges_e": [{"site": "Zn1", "mean": 2.6, "tensor": [[2.86, -0.17, 0.29], [-0.02, 2.53, 0.17], [0.51, 0.25, 2.42]]}, {"site": "Zn2", "mean": 2.57, "tensor": [[2.42, -0.2, 0.4], [0.24, 2.84, 0.07], [-0.22, -0.22, 2.46]]}, {"site": "Zn3", "mean": 2.58, "tensor": [[2.48, 0.03, -0.3], [0.32, 2.34, -0.1], [0, 0.1, 2.93]]}, {"site": "V1", "mean": 3.94, "tensor": [[4.14, -0.27, 0.55], [0.06, 4.39, -0.41], [0.1, -0.1, 3.29]]}, {"site": "V2", "mean": 4.2, "tensor": [[4.36, -0.14, -0.26], [-0.13, 4.3, 0.68], [0.02, 0.06, 3.94]]}, {"site": "Te", "mean": 4.22, "tensor": [[5.31, 0.96, -0.24], [1.51, 4.73, 0.25], [-0.02, 0.06, 2.62]]}, {"site": "O1", "mean": -1.85, "tensor": [[-1.97, 0.31, 0.81], [0.18, -1.99, -0.7], [0.4, -0.31, -1.6]]}, {"site": "O2", "mean": -2.4, "tensor": [[-2.2, 1.39, -0.6], [1.37, -2.53, 0.99], [-0.72, 1.06, -2.46]]}, {"site": "O3", "mean": -1.94, "tensor": [[-1.96, 0.18, 0.93], [0.21, -1.49, -0.71], [0.86, -0.72, -2.38]]}, {"site": "O4", "mean": -1.85, "tensor": [[-0.72, -0.33, -0.07], [-0.56, -4.1, 0.04], [0.01, -0.04, -0.73]]}, {"site": "O5", "mean": -2.11, "tensor": [[-2.7, 1.29, -0.79], [1.41, -2.0, 0.53], [-0.78, 0.53, -1.64]]}, {"site": "O6", "mean": -2.1, "tensor": [[-2.63, 1.02, -0.97], [1.16, -1.68, 0.75], [-0.98, 0.6, -1.98]]}, {"site": "O7", "mean": -1.81, "tensor": [[-1.41, -1.13, 0.79], [-0.84, -2.05, 0.98], [0.63, 1.02, -1.97]]}, {"site": "O8", "mean": -1.79, "tensor": [[-1.83, 0.09, -0.56], [-0.24, -1.73, 0.7], [-0.3, 0.55, -1.81]]}, {"site": "O9", "mean": -1.91, "tensor": [[-3.61, 0.71, -0.71], [0.49, -0.96, -0.19], [-0.38, -0.13, -1.16]]}, {"site": "O10", "mean": -2.36, "tensor": [[-2.54, -1.64, 0.75], [-1.63, -2.61, 1.01], [0.87, 1.16, -1.92]]}]}, "structure": {"cell": {"a": 5.247, "b": 30.438, "c": 5.499, "beta": 98.67}, "sites": [["Zn", "4e", 0.0793, 0.2267, 0.2163], ["Zn", "4e", 0.1933, 0.0581, 0.3541], ["Zn", "4e", 0.2776, 0.6297, 0.2309], ["V", "4e", 0.2533, 0.5551, 0.7808], ["V", "4e", 0.4273, 0.7055, 0.7702], ["Te", "4e", 0.1724, 0.1311, 0.9272], ["O", "4e", 0.0146, 0.1641, 0.1588], ["O", "4e", 0.105, 0.5848, 0.5147], ["O", "4e", 0.1162, 0.5789, 0.0171], ["O", "4e", 0.1848, 0.5018, 0.7608], ["O", "4e", 0.1851, 0.7397, 0.6426], ["O", "4e", 0.3023, 0.2309, 0.5665], ["O", "4e", 0.3154, 0.6683, 0.9473], ["O", "4e", 0.3858, 0.0996, 0.1724], ["O", "4e", 0.4283, 0.0646, 0.6703], ["O", "4e", 0.4695, 0.1761, 0.9772]], "relaxed_in": "r²SCAN", "starting_structure": "a calculated one from the Materials Project"}, "ground_state": {"method": "r²SCAN", "program": "dft", "energy_above_hull_meV_per_atom": 0, "magnetic_order": "none"}, "run_times": {"this_property": ["HSE06 single point (64 atoms, 9 k-points): 77 s on 16 vCPUs (Intel Xeon).", "HSE06 DFPT permittivity and Born charges with their ground state (64 atoms, 9 k-points, further k-points of its own for the field's response): 10 min on 32 vCPUs (Intel Xeon).", "Together these used 5.8 vCPU-hours."]}}